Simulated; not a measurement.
{"formula": "La2PH3", "space_group": "P-3m1", "property": "refractive index and optical absorption", "method": {"name": "r²SCAN by independent particles, moved to HSE06's gap, without excitons, local fields, phonons or spin–orbit coupling", "program": "dft", "known_error": "In our tests on 54 crystals with direct gaps over 1.2 eV, it missed the refractive index measured below the gap by 3% on average, while Abbe numbers were about a quarter too high, and absorption near the edge was often only half the measured."}, "notes": ["r²SCAN misplaces the f levels of La, so the transitions from or to them are unreliable.", "The onsets share the error of HSE06's gap. In our tests on 150 semiconductors to which it gave 1 to 4 eV, HSE06 missed the measured gap by 0.3 eV on average, and was up to about 1 eV too narrow in ionic ones.", "The remaining notes are on the crystal's structure and ground state.", "The gap in r²SCAN is typically 20 to 30% too narrow, by our tests."], "caution": "Some of these results are doubtful; see the notes after them.", "structure": {"cell": {"a": 4.114, "c": 6.699}, "sites": [["La", "2d", "1/3", "2/3", 0.2713], ["P", "1a", 0, 0, 0], ["H", "1b", 0, 0, 0.5], ["H", "2d", "1/3", "2/3", 0.6382]], "relaxed_in": "r²SCAN", "starting_structure": "a guess, made by putting other elements into another crystal's structure, and relaxing or resizing it with learned potentials"}, "values": {"refractive_index_at_long_wavelengths": 2.98, "electronic_permittivity": 8.9, "refractive_index_at_589_nm": 3.74, "refractive_index_at_589_nm_by_polarisation": {"across c": 3.77, "along c": 3.69}, "birefringence_at_long_wavelengths": 0.014, "birefringence_at_589_nm": 0.074, "abbe_number": null, "onset_of_direct_absorption_at_1_per_μm_eV": 1.99, "onset_above_band_gap_eV": 0.49, "onset_of_direct_absorption_at_10_per_μm_eV": 2.27, "direct_absorption_at_589_nm_per_μm": 3.4, "efficiency_of_an_ideal_solar_cell_0.5_μm_thick_by_direct_absorption_percent": 16.0}, "ground_state": {"method": "r²SCAN", "program": "dft", "energy_above_hull_meV_per_atom": 0, "magnetic_order": "none"}, "notes_on_the_results": {"notes": ["Every transition is moved up by 0.30 eV, which makes the least direct gap 1.98 eV, as in HSE06. The band gap in HSE06 is 1.51 eV, and without phonons nothing is absorbed between the two.", "The transition across r²SCAN's least direct gap, at L, is allowed: its Kane energy 2|p|²/m is 1.24 eV, as a mean over polarisations (0.62 across c and 2.5 along c).", "The polarisations' onsets lie close together: their spread, from where one reaches 1 per μm to where all do, is 0.05 eV.", "Up to 9 eV, the mean ε₂, smoothed by 0.1 eV, has peaks of 14 at 3.6 eV and 8.5 at 6.4 eV.", "Light of 589 nm lies above the direct gap, so the index there is the real part of a complex one, which we haven't tested and which can change fast with the wavelength. The mean index rises by 0.3569 from 656 to 486 nm, for an Abbe number of 7.7, which doesn't count, since the crystal absorbs at or near those wavelengths.", "Sunlight (AM1.5G) offers 28.7 mA/cm² above the band gap of 1.51 eV, of which a film 500 nm thick on a mirror, with no reflection at its front, absorbs 14.6 by direct transitions. With only the radiative loss of a perfect absorber with that gap, a film's efficiency would be 16.0%. With so indirect a gap a real film also absorbs with a phonon's help, as silicon does, and could be far more efficient."]}, "run_times": {"this_property": ["HSE06 single point with band energies (6 atoms, 196 k-points, bands at 3 k-points): 8 s on 16 vCPUs (AMD EPYC).", "r²SCAN single point with independent-particle optics (6 atoms, 240 k-points, 60 bands, k·p interpolation between the k-points): 19 s on 4 vCPUs (AMD EPYC).", "r²SCAN single point with independent-particle optics (6 atoms, 240 k-points, 1 k-point for the optics, 34 empty bands): 4 s on 4 vCPUs (AMD EPYC).", "Together these used 3.7 vCPU-minutes."]}}